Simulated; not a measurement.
{"formula": "TbBi2O4Br", "space_group": "P4/mmm", "property": "doping limits", "method": {"name": "r²SCAN supercells of the charged native defects, at one k-point, corrected for their size, and set against HSE06's band edges", "program": "VASP 6.6.1, with our DFT code for the band edges and the permittivity, and pydefect 0.10.1 for the correction", "known_error": "Where two crystals' limits differed by 0.75 eV or more, the one with the lower value had reached the higher measured carrier density in 26 of 26 p-type pairs, mostly against three oxides, and 36 of 47 n-type ones, and in wide gaps the limits can be too hopeful by 0.7 eV or more."}, "notes": ["The limits are from vacancies of Tb, Bi, O and Br; interstitial Tb, Bi, O and Br; the antisites O on Tb, O on Bi, Br on O, Br on Tb, Br on Bi, Tb on O, Tb on Br, Bi on O, Bi on Br, Bi on Tb and O on Br. Net charges are in brackets, with any spin. With its electrons paired, each is taken at its usual charges, or, if it has none, at growing charges of both signs, up to one that is too great for it, and beyond 4 only as far as its ions' full charges lead. Unpaired electrons are tried where one of those states has a level for them. A listed state needn't be the defect's stable one anywhere in the gap, and at a high charge may include carriers that the host traps beside it. The supercell has 64 atoms, and its images lie 11.0 Å apart. There, at one mean-value k-point, away from Γ, VASP relaxed 123 defect structures with PBEsol, and then, with r²SCAN, each defect's best at each charge that it held. A relaxation stops, often at its first step in the second functional, once it is predicted to gain under 4 meV more in the first or 8 meV in the second, and that gain is counted. One that runs out of steps may have up to 50 meV left. The size correction (after Kumagai and Oba) uses a static permittivity of 16 to 28 by axis.", "A limit is the Fermi level at which the first of these native defects costs nothing, and says nothing of whether a dopant dissolves or is shallow. The growth may be as rich in Br as the element is at 0 K, and isn't limited by the hot gas.", "The remaining notes are on the crystal's structure and ground state.", "Tb is calculated as trivalent, with its 4f electrons held in the core, so their moment and levels are left out. Its PAW file is pslibrary's, regenerated with an added f projector that was set by agreement with VASP.", "Tb's filled 4f level can really lie above the anions' bands, and narrow the gap greatly.", "The gap in r²SCAN is typically 20 to 30% too narrow, by our tests.", "With spin–orbit coupling a gap in r²SCAN is usually too narrow, so it needn't be nearer the real one than the gap without.", "The ground state's values with spin–orbit coupling are our DFT code's without it, plus the changes that VASP finds in r²SCAN, since our DFT code can't add it with our PAW files that hold 4f electrons in the core."], "caution": "The crystal's structure or ground state is in some doubt; see the notes after the results.", "values": {"host_band_gap_eV": 2.27, "p_type_limit_above_valence_band_eV": 0.69, "n_type_limit_below_conduction_band_eV": -0.68, "growth_for_these_limits": "the best for each doping"}, "structure": {"cell": {"a": 3.886, "c": 9.265}, "sites": [["Tb", "1a", 0, 0, 0], ["Bi", "2h", 0.5, 0.5, 0.2683], ["O", "4i", 0, 0.5, 0.1497], ["Br", "1b", 0, 0, 0.5]], "relaxed_in": "r²SCAN", "starting_structure": "a measured one from the Crystallography Open Database"}, "ground_state": {"method": "r²SCAN", "program": "our DFT code", "energy_above_hull_meV_per_atom": 0, "magnetic_order_without_4f_moments": "none"}, "notes_on_the_results": {"notes": ["Aligned by the mean electrostatic potential, HSE06's valence-band top lies 0.41 eV below r²SCAN's, and its conduction-band bottom 0.13 eV above r²SCAN's, whose gap is 1.74 eV with the supercell's settings. These values leave out spin–orbit coupling, which narrows the ground state's gap by 0.18 eV. The 4f electrons of Tb are held in the core, so any band edge, level or trapping that they would bring is left out. The chemical potentials are bounded by the crystal's competing phases, calculated in our DFT code with r²SCAN at 0 K, and by O₂ at 1000 K and 1 bar, with free energies from CODATA and the NIST-JANAF tables. Any lower form of its own formula is ignored.", "p-type limit: 0.69 eV, counted from the valence-band top into the gap. With the Fermi level there, the O vacancy (2+) costs nothing. This is in the growth that favours p-type doping most, with chemical potentials, counted from the elements at 0 K, of −8.03 eV for Tb, −2.19 eV for Bi, −1.10 eV for O and −0.65 eV for Br, in equilibrium with O₂ gas at 1000 K and 1 bar, solid Tb₂O₃ from the Materials Project and solid TbOBr (structure by analogy).", "In that growth, with the Fermi level at the valence-band top, the formation energies, in the order in which the donors would pin it, are −1.38 eV for the O vacancy (2+), −0.14 eV for the Br vacancy (+), 0.08 eV for Bi on Tb (2+), 0.67 eV for Tb on O (5+), 0.94 eV for Bi on O (5+), 1.55 eV for Tb on Br (4+), 2.41 eV for Bi on O (4+, spin 1/2), 0.60 eV for Bi on Tb (+, spin 1/2), 2.94 eV for Bi on Br (4+), 2.36 eV for interstitial Tb (3+), 3.18 eV for Tb on O (4+, spin 1/2), 4.36 eV for interstitial Bi (5+), 3.84 eV for interstitial Bi (4+, spin 1/2), 3.01 eV for Bi on O (3+), 3.28 eV for Bi on Br (3+, spin 1/2), 3.32 eV for interstitial Bi (3+), 2.26 eV for Br on Bi (2+), 3.61 eV for Tb on Br (3+, spin 1/2), 4.85 eV for Tb on O (3+), 3.63 eV for Bi on Br (2+, spin 1), 1.88 eV for Br on O (+), 4.72 eV for Bi on O (2+, spin 1/2), 4.81 eV for Br on Tb (2+), 2.61 eV for interstitial Br (+), 5.78 eV for Tb on O (2+, spin 1/2), 3.03 eV for Br on Bi (+, spin 1/2), 6.12 eV for Tb on Br (2+), 4.14 eV for Bi on Br (+, spin 3/2), 5.54 eV for Br on Tb (+, spin 1/2), 5.95 eV for O on Bi (+), 6.91 eV for Bi on O (+), 7.75 eV for Tb on O (+) and 8.07 eV for O on Tb (+). Where a defect costs more at a greater charge, by these energies it never takes that charge with the Fermi level in the gap. Around the O vacancy (2+), its 2 nearest Bi (at first 2.23 Å away) move about 0.3 Å outwards, and its 2 nearest Tb (at first 2.39 Å away) move about 0.2 Å outwards.", "n-type limit: −0.68 eV, counted from the conduction-band bottom into the gap, and so inside the band. Only with the Fermi level there would interstitial O (2−) cost nothing. This is in the growth that favours n-type doping most, with chemical potentials, counted from the elements at 0 K, of −5.84 eV for Tb, 0.00 eV for Bi, −2.56 eV for O and −1.38 eV for Br, in equilibrium with elemental Bi, solid Tb₂O₃ from the Materials Project and solid TbOBr (structure by analogy). The limit depends on how stable solid TbOBr really is, for which only a predicted structure was used.", "In that growth, with the Fermi level at the conduction-band bottom, the formation energies, in the order in which the acceptors would pin it, are 1.36 eV for interstitial O (2−), 2.15 eV for the Bi vacancy (3−), 4.29 eV for O on Bi (5−), 2.16 eV for Bi on Br (2−), 4.45 eV for Br on Bi (4−), 5.18 eV for O on Bi (4−, spin 1/2), 4.33 eV for the Tb vacancy (3−), 5.02 eV for Br on Bi (3−, spin 1/2), 6.03 eV for O on Bi (3−), 2.09 eV for O on Br (−), 4.24 eV for the Bi vacancy (2−, spin 1/2), 8.83 eV for Br on Tb (4−), 2.31 eV for Bi on Br (−, spin 1/2), 4.96 eV for Br on Bi (2−), 8.57 eV for Br on Tb (3−, spin 1/2), 8.65 eV for O on Tb (3−), 2.90 eV for interstitial O (−, spin 1/2), 6.33 eV for the Tb vacancy (2−, spin 1/2), 6.59 eV for O on Bi (2−, spin 1/2), 3.94 eV for interstitial Br (−), 8.24 eV for Br on Tb (2−), 9.19 eV for O on Tb (2−, spin 1/2), 6.18 eV for Br on Bi (−, spin 1/2), 7.50 eV for O on Bi (−), 8.78 eV for Br on Tb (−, spin 1/2) and 9.93 eV for O on Tb (−). Where a defect costs more at a greater charge, by these energies it never takes that charge with the Fermi level in the gap. Interstitial O (2−) has 2 Bi at 2.24 Å, 8 O at 2.52 to 2.57 Å and 4 Tb at 2.59 to 2.70 Å.", "O on Tb (3+), O on Tb (2+), O on Bi (3+), O on Bi (2+), Br on Tb (4+), Br on Tb (3+), Br on Bi (4+) and Br on Bi (3+) are left out, since each doesn't hold that charge here, and takes electrons from the valence band or from distant atoms. The Br vacancy (−), O on Tb (5−), O on Tb (4−), Tb on O (−), Tb on Br (2−), Tb on Br (−), Bi on O (−), Bi on Br (4−) and Bi on Br (3−) are left out, since each doesn't hold that charge here, and gives electrons to the conduction band or to distant atoms. Whether a defect holds a charge was tested only in PBEsol or r²SCAN, so a state that is left out might be held with the Fermi level between r²SCAN's band edge and HSE06's. The n-type limit lies beyond r²SCAN's own band edge, so such a state could pin the Fermi level sooner. A hole or an electron in a wide orbital that is made of a band's own states is taken to move with that band's edge from r²SCAN to HSE06. The formation energies above include that change, which is 0.82 eV for interstitial Bi (5+), 0.41 eV for interstitial Bi (4+, spin 1/2), 0.82 eV for O on Bi (+), 0.25 eV for Tb on Br (2+), 0.13 eV for Tb on Br (3+, spin 1/2), 0.41 eV for the Tb vacancy (2−, spin 1/2) and 0.41 eV for the Bi vacancy (2−, spin 1/2).", "The remaining notes are on the crystal's structure and ground state.", "The ground state's band edges weren't searched for again with spin–orbit coupling, so its gap with that may be too wide."]}, "run_times": {"this_property": ["Our DFT code, r²SCAN single point, 2 runs (8 atoms): 11 s (72 k-points) and 13 s (256 k-points) on 4 vCPUs (Intel Xeon).", "Our DFT code, HSE06 single point with band energies (8 atoms, 72 k-points, bands at 2 k-points): 33 s on 16 vCPUs (Intel Xeon).", "Our DFT code, r²SCAN single point with band energies (8 atoms, 128 k-points, bands at 4 k-points): 14 s on 4 vCPUs (Intel Xeon).", "Our DFT code, r²SCAN DFPT Γ-point phonons, permittivity and Born charges with their ground state (8 atoms, 100 k-points, 400-point k-mesh for the field's response in a reduced basis, 1,176-point k-mesh for the sum of the electric susceptibility): 80 s on 16 vCPUs (AMD EPYC).", "pydefect, finite-size charge corrections, 185 runs: 1 to 4 s each on 4 vCPUs, summing to 5.9 min.", "Its runs, timed or not, include those on the perfect crystal, and any on an element, but not those behind its hull of competing phases."]}}